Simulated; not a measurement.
{"formula": "Cd2GeSiP4", "space_group": "I-4", "property": "Seebeck coefficient against doping and temperature", "of": {"carriers": "electrons"}, "method": {"name": "Boltzmann equation at a constant relaxation time, on HSE06's bands with spin–orbit coupling, as our own script fitted them to its levels and r²SCAN's", "program": "The DFT code and BoltzTraP2 26.3.1"}, "notes": ["BoltzTraP2 interpolated the bands from 409 k-points that symmetry leaves distinct, and misses further points near the edges by about 1 meV.", "Each mass is that of one parabolic band with as many electrons and the same conductivity or Seebeck coefficient.", "The values without an axis are for grains of all orientations side by side.", "While one sign of carrier conducts, the coefficient depends on how the relaxation time changes with energy, and not on its length. The second set of values has scattering in proportion to the density of states, which in doped crystals missed measurements by more, nearly always falling short, and sometimes had the wrong sign.", "The highest power factor is sought among the dopings of 10¹⁷ to 10²¹ per cm³ that give the coefficient the carriers' own sign, and leave the Fermi level within 0.5 eV of the gap.", "Doping only moves the Fermi level in the static crystal's bands, which is crude at 10²¹ per cm³. Phonon drag and polarons are left out, and whether the crystal can be so doped or so heated isn't calculated.", "The remaining notes are on the crystal's structure and ground state.", "The gap in r²SCAN is typically 20 to 30% too narrow, by our tests."], "caution": "Some of these results are doubtful; see the notes after them.", "values": {"net_doping_per_cm3": [1e+18, 1e+19, 1e+20, 1e+21], "seebeck_coefficient_microvolt_per_K": {"300 K": [-480, -288, -136, -42], "600 K": [-604, -407, -223, -82], "900 K": [-670, -472, -280, -117]}, "seebeck_coefficient_with_scattering_by_density_of_states_microvolt_per_K": {"300 K": [-395, -204, -52, -17], "600 K": [-506, -310, -136, -31], "900 K": [-577, -380, -193, -50]}, "seebeck_coefficient_by_axis_microvolt_per_K": {"a": {"300 K": [-470, -279, -127, -42], "600 K": [-594, -397, -215, -83], "900 K": [-664, -467, -276, -119]}, "c": {"300 K": [-512, -317, -158, -42], "600 K": [-627, -429, -240, -81], "900 K": [-682, -484, -289, -113]}}, "conductivity_over_relaxation_time_1e18_per_ohm_m_s": {"300 K": [0.079, 0.79, 7.3, 54], "600 K": [0.068, 0.68, 6.5, 51], "900 K": [0.059, 0.59, 5.7, 46]}, "conductivity_over_relaxation_time_by_axis_1e18_per_ohm_m_s": {"a": {"300 K": [0.091, 0.89, 7.8, 51], "600 K": [0.071, 0.71, 6.6, 49], "900 K": [0.059, 0.59, 5.7, 45]}, "c": {"300 K": [0.057, 0.59, 6.4, 59], "600 K": [0.062, 0.62, 6.2, 55], "900 K": [0.058, 0.58, 5.7, 48]}}, "fermi_level_above_the_conduction_band_bottom_eV": {"300 K": [-0.07, -0.01, 0.08, 0.27], "600 K": [-0.22, -0.1, 0.04, 0.26], "900 K": [-0.39, -0.21, -0.02, 0.23]}, "conductivity_mass_in_electron_masses": {"300 K": [0.36, 0.36, 0.38, 0.53], "600 K": [0.41, 0.42, 0.44, 0.56], "900 K": [0.48, 0.48, 0.5, 0.61]}, "seebeck_mass_in_electron_masses": {"300 K": [0.9, 0.93, 1.1, 1.4], "600 K": [1.2, 1.2, 1.3, 1.4], "900 K": [1.3, 1.3, 1.3, 1.4]}, "highest_power_factor_over_relaxation_time_1e10_W_per_m_K2_s": {"300 K": 15, "600 K": 40, "900 K": 66}, "doping_at_that_power_factor_per_cm3": {"300 K": 2e+20, "600 K": 4e+20, "900 K": 6e+20}, "seebeck_coefficient_at_that_power_factor_microvolt_per_K": {"300 K": -104, "600 K": -136, "900 K": -150}, "gap_of_these_bands_eV": 2.07}, "structure": {"cell": {"a": 5.728, "c": 10.65}, "sites": [["Cd", "2a", 0, 0, 0], ["Cd", "2c", 0, 0.5, 0.25], ["Ge", "2b", 0, 0, 0.5], ["Si", "2d", 0, 0.5, 0.75], ["P", "8g", 0.2101, 0.2561, 0.628]], "relaxed_in": "r²SCAN", "starting_structure": "a calculated one from the Open Quantum Materials Database"}, "ground_state": {"method": "r²SCAN", "program": "dft", "energy_above_hull_meV_per_atom": 0, "magnetic_order": "none"}, "notes_on_the_results": {"notes": ["The bands are r²SCAN's, corrected by a fit to HSE06's own levels at 51 k-points. Near the edges the fit misses a point that is left out of it by about 2 meV, on average.", "The bands have a gap of 2.07 eV, against a gap of 1.61 eV in r²SCAN with spin–orbit coupling.", "Within 0.3 eV of their bottom, the conduction bands have minima at Γ (one valley), at the zone-boundary point k = (0.5, 0.5, 0) (2 valleys, 0.01 eV higher), at a point near k = (0.01, 0.15, 1) (4 valleys, 0.08 eV higher) and at Γ (one valley, 0.14 eV higher). Here k is in the reciprocal axes of the conventional cell. Valleys with a barrier of under 15 meV between them count as one."], "on_the_method": {"known_error": "In our only tests with gaps over 1 eV in r²SCAN, on three oxides and TiCoSb, whose gaps reach 2.2 eV, it fell short of all 14 measured coefficients, typically by a third."}}, "run_times": {"this_property": ["r²SCAN+SOC single point with band energies, 6 runs (8 atoms, 4×4×4 k-mesh): from 12 s (bands at 16 k-points) to 47 s (bands at 167 k-points) on 16 vCPUs (AMD EPYC), summing to 2.4 min.", "r²SCAN+SOC single point with band energies, 2 runs (8 atoms, 4×4×4 k-mesh): 20 s (bands at 4 k-points) and 23 s (bands at 6 k-points) on 4 vCPUs (AMD EPYC).", "Gaussian-process model of a hybrid's correction to the bands, 3 runs: 2 s each on 4 vCPUs (AMD EPYC), summing to 6 s.", "HSE06+SOC single point with band energies, 2 runs (8 atoms, 3×3×3 k-mesh, light settings): 2.3 min (bands at 20 k-points) and 2.9 min (bands at 25 k-points) on 16 vCPUs (AMD EPYC).", "BoltzTraP2, band interpolation and Boltzmann transport (8 atoms, 16 bands, 409 irreducible k-points): 18 s on 4 vCPUs (AMD EPYC).", "BoltzTraP2, band interpolation and search for valleys (8 atoms, 16 bands, 409 irreducible k-points): 15 s on 4 vCPUs (AMD EPYC).", "Together these used 2.1 vCPU-hours."]}}